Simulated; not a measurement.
{"material": "amorphous SiO₂/largely crystalline HfO₂ with an oxide layer of 50% Ge and 50% V, at 3.6×10¹⁴ cations/cm²", "family": "thinner and thicker dipole layers between amorphous silica and largely crystalline hafnia", "design": {"dopant": "V", "codopant": "Ge", "share": 50, "cations": 4}, "added_cations_1e14_per_cm2": {"Ge": 1.81, "V": 1.81}, "method": "Learned potentials made this structure. NEP89 quenched the two films, and PET-MAD relaxed them, and then, with every mass set to 25 u, melted the middle of the stack at 5000 K, held it at 3200 K for 4.5 ps, cooled it to 1400 K in 9 ps and then to 100 K, and relaxed it. r²SCAN at 500 eV (PAW, Γ point, dipole correction) then relaxed it for up to 12 steps, towards 0.12 eV/Å. Atoms tagged 0 stayed where the potentials put them, and those tagged 2 moved as one body. The undoped stacks' and crystalline oxides' values were calculated beforehand in the DFT code, with the same PAW files. A threshold shift is the vacuum step of a blank, which is the same stack with a layer of HfO₂, less this stack's. The blank's layer has as many cations as this one. What HSE06 adds to the blank is taken from a blank with eight. No cell was tested for whether bonds still join the silica to the hafnia.", "check_against_measurements": "At this dose the method failed its check. With La, Al and Y, mean shifts from the blank were 0.165 V off, where predicting no shift gives 0.166, though the three came out in the measured order. From the stack with no layer, which wasn't the check's zero, they were 0.05 V off. The measured values were interpolated or scaled from other doses, and the other elements and quantities are unchecked at this one. No measured shift was compared for Ge. No measured shift was compared for V.", "limits": "There is no silicon channel, gate metal or fixed charge, and the layer was put at the interface by hand. The potentials have no explicit long-range electrostatics. PET-MAD's energies favour large dipoles more than r²SCAN's do, so it probably exaggerates differences between layers. The slab's free faces can set its gap. The melt's height is fixed by an assumed volume for each oxide, which the added thickness mostly repeats.", "note": "This is one small glass. Its step scatters from glass to glass by 0.6 to 1.2 V, depending on the layer, so only the mean of many is a prediction. A state's shares are as the DFT code divides it among the atoms, and another division would give other shares.", "zero_of_the_shifts": "The blank only adds HfO₂ to HfO₂, which should shift nothing, yet its vacuum step lies 0.21 ± 0.05 V from that of the stack with no layer, for an unknown cause. So the zero of these shifts is unsure by about that much, and those from the blank were mostly more negative than the measured ones. This layer's mean shift is negative from the blank and positive from the stack with no layer, so the calculation doesn't show which way it moves a threshold.", "threshold_shift_of_all_cells_V": {"mean": -0.14, "standard_error": 0.072, "cells": 121, "mean_from_the_stack_with_no_layer": 0.063}, "r2SCAN": {"vacuum_step_hafnia_less_silica_eV": -3.374, "slab_gap_eV": 0.543, "highest_filled_state_shares": {"Si": 0.05, "O": 0.95, "Hf": 0.0, "Ge": 0.0, "V": 0.0}, "lowest_empty_state_shares": {"Si": 0.0, "O": 0.28, "Hf": 0.04, "Ge": 0.0, "V": 0.69}, "threshold_shift_V": 1.416, "largest_force_left_eV_per_angstrom": 0.117, "dopants": {"Ge": {"effective_coordination_number": 3.98, "oxygen_bond_angstrom": 1.789, "share_of_its_oxygens_on_Si": 0.0, "share_of_its_oxygens_on_Hf": 0.89}, "V": {"effective_coordination_number": 3.75, "oxygen_bond_angstrom": 1.705, "share_of_its_oxygens_on_Si": 0.25, "share_of_its_oxygens_on_Hf": 0.5}}, "Si_O_Si_bridges": 47, "oxygens_on_one_Si": 3, "O_O_bonds": 0}, "structure_from_the_learned_potentials": {"cell_angstrom": [10.5, 10.5, 28.0], "elements": "Si Si Si O Si O Si O O O O Si Si Si Si O O Si O Si Si O O Si O Si O O Si O O Si O Si O Si Si O Si Si Si O O O O O O O O Si O O O O Si O O O O O O O O O O O O O O O O O O Hf Hf O O O O O O O O O Hf O O O O O O O O Hf O O O Hf O Hf O O Hf O Hf Hf Hf O O O Hf O O Hf Hf O O Hf O O Hf Hf O O O Hf Hf O O Hf Hf O Hf O O O O Hf Hf O O Hf O O O O O O Ge O O O Ge V V O O", "tags": "1011110001110111010111011010011010000100011100000101010010010000010101112111121121112221222121112212112211222222221122221121211112112121121212211111111111111", "positions_angstrom": [[2.868, 6.451, 11.364], [4.583, 10.281, 6.122], [5.562, 5.524, 10.992], [8.884, 0.015, 11.906], [2.17, 9.214, 12.773], [8.505, 4.034, 10.056], [7.96, 3.932, 8.507], [3.571, 0.845, 5.364], [2.392, 4.998, 7.626], [2.135, 3.696, 13.686], [5.704, 6.536, 9.71], [8.192, 6.591, 11.807], [2.43, 1.911, 5.881], [2.618, 1.276, 11.228], [5.33, 2.396, 10.483], [2.964, 0.633, 9.762], [4.439, 0.126, 7.725], [1.555, 3.904, 12.159], [9.932, 1.533, 7.38], [9.047, 3.861, 11.595], [8.114, 1.244, 11.148], [4.214, 5.718, 11.846], [4.771, 2.489, 8.902], [10.41, 10.091, 11.365], [5.79, 3.946, 10.735], [3.667, 1.329, 8.526], [3.054, 6.506, 9.759], [2.744, 3.464, 5.452], [8.448, 7.494, 6.678], [8.176, 7.941, 12.711], [0.906, 0.821, 11.14], [3.612, 7.319, 6.409], [1.648, 5.499, 11.82], [7.721, 10.218, 5.94], [0.664, 5.128, 5.76], [2.115, 6.365, 8.457], [6.062, 6.389, 8.147], [8.226, 2.555, 12.111], [2.249, 4.91, 6.001], [8.604, 1.15, 8.234], [9.87, 1.815, 5.776], [2.288, 2.921, 11.141], [10.364, 9.023, 10.104], [8.769, 6.968, 10.351], [9.361, 3.34, 5.439], [0.924, 1.578, 5.311], [7.606, 2.42, 8.049], [9.434, 7.773, 7.956], [8.337, 8.736, 5.638], [9.968, 7.598, 9.447], [4.711, 6.505, 7.287], [4.292, 1.808, 11.533], [7.852, 10.403, 7.553], [6.595, 1.33, 10.597], [9.651, 4.77, 6.182], [9.295, 4.494, 7.755], [0.663, 6.529, 9.193], [6.132, 10.405, 5.595], [3.072, 6.178, 5.352], [8.97, 5.291, 12.355], [4.128, 8.732, 5.822], [7.008, 7.414, 7.372], [8.808, 6.131, 5.848], [6.715, 4.896, 8.137], [2.352, 7.602, 7.418], [0.566, 9.203, 12.592], [8.712, 0.802, 5.197], [2.787, 7.923, 12.034], [2.51, 1.845, 7.508], [9.004, 1.111, 9.772], [6.675, 6.117, 11.96], [0.035, 3.449, 11.971], [8.724, 1.63, 22.73], [3.204, 6.852, 18.665], [8.567, 10.409, 18.736], [9.95, 5.488, 19.216], [9.784, 6.962, 17.198], [8.694, 3.381, 20.775], [7.369, 1.743, 18.968], [1.343, 1.169, 15.37], [1.039, 8.616, 22.803], [4.572, 8.568, 19.106], [7.383, 4.996, 19.042], [4.556, 4.726, 15.438], [4.848, 5.118, 21.26], [8.727, 8.622, 22.739], [8.691, 10.369, 20.783], [4.313, 3.009, 17.181], [5.968, 3.371, 20.963], [3.478, 1.622, 22.742], [8.697, 6.88, 20.774], [2.284, 9.834, 16.891], [0.724, 6.874, 20.974], [3.076, 3.286, 18.723], [1.755, 6.849, 17.151], [9.618, 3.55, 17.697], [3.48, 8.613, 22.73], [7.438, 6.871, 22.356], [10.014, 10.3, 17.123], [10.104, 5.126, 21.261], [4.545, 5.06, 18.941], [6.87, 3.391, 17.163], [7.432, 3.376, 22.356], [3.445, 6.852, 20.782], [8.365, 6.82, 18.677], [3.339, 10.271, 18.678], [10.104, 8.621, 21.273], [3.438, 10.375, 20.785], [3.439, 3.362, 20.776], [3.478, 5.109, 22.736], [10.104, 1.624, 21.268], [1.037, 1.624, 22.798], [1.034, 5.124, 22.794], [7.435, 10.373, 22.364], [5.846, 8.426, 17.189], [2.489, 9.187, 14.403], [0.716, 3.374, 20.977], [2.189, 10.369, 22.373], [6.288, 8.619, 22.787], [0.717, 10.371, 20.99], [0.296, 1.914, 17.236], [5.595, 5.075, 17.141], [6.283, 5.122, 22.785], [2.862, 0.125, 12.443], [8.724, 5.13, 22.727], [0.489, 5.261, 17.584], [5.844, 1.626, 17.539], [4.857, 10.323, 17.254], [2.07, 1.537, 18.411], [2.187, 6.866, 22.367], [0.644, 8.519, 17.569], [2.028, 8.618, 19.012], [4.847, 1.623, 21.266], [8.383, 6.612, 14.968], [6.285, 1.629, 22.789], [9.967, 1.408, 19.077], [6.434, 8.509, 15.246], [4.856, 8.617, 21.263], [3.192, 3.342, 15.265], [5.963, 10.372, 20.979], [4.587, 1.555, 19.171], [2.188, 3.37, 22.364], [5.97, 6.868, 20.965], [2.023, 5.034, 18.895], [9.11, 9.322, 14.87], [7.42, 0.275, 16.822], [6.913, 6.616, 17.22], [4.449, 6.966, 17.098], [8.082, 3.43, 18.706], [9.402, 1.866, 15.658], [7.343, 8.72, 18.578], [9.832, 8.693, 19.139], [8.835, 0.272, 15.725], [2.638, 0.149, 15.35], [7.922, 8.022, 14.44], [1.643, 3.593, 16.745], [3.875, 1.357, 15.154]]}, "structure_after_r2SCAN": {"cell_angstrom": [10.5, 10.5, 28.0], "elements": "Si Si Si O Si O Si O O O O Si Si Si Si O O Si O Si Si O O Si O Si O O Si O O Si O Si O Si Si O Si Si Si O O O O O O O O Si O O O O Si O O O O O O O O O O O O O O O O O O Hf Hf O O O O O O O O O Hf O O O O O O O O Hf O O O Hf O Hf O O Hf O Hf Hf Hf O O O Hf O O Hf Hf O O Hf O O Hf Hf O O O Hf Hf O O Hf Hf O Hf O O O O Hf Hf O O Hf O O O O O O Ge O O O Ge V V O O", "tags": "1011110001110111010111011010011010000100011100000101010010010000010101112111121121112221222121112212112211222222221122221121211112112121121212211111111111111", "positions_angstrom": [[2.884, 6.367, 11.385], [4.583, 10.281, 6.122], [5.581, 5.484, 10.984], [8.889, -0.037, 11.894], [2.176, 9.14, 12.762], [8.547, 4.004, 10.063], [7.96, 3.932, 8.507], [3.571, 0.845, 5.364], [2.392, 4.998, 7.626], [2.219, 3.561, 13.812], [5.7, 6.511, 9.716], [8.21, 6.534, 11.801], [2.43, 1.911, 5.881], [2.655, 1.217, 11.255], [5.35, 2.358, 10.474], [2.96, 0.627, 9.763], [4.439, 0.126, 7.725], [1.588, 3.821, 12.283], [9.932, 1.533, 7.38], [9.088, 3.81, 11.602], [8.132, 1.2, 11.129], [4.248, 5.669, 11.864], [4.771, 2.489, 8.902], [10.422, 10.047, 11.378], [5.82, 3.904, 10.747], [3.667, 1.329, 8.526], [3.041, 6.421, 9.781], [2.744, 3.464, 5.452], [8.448, 7.494, 6.678], [8.223, 7.842, 12.782], [0.93, 0.768, 11.189], [3.612, 7.319, 6.409], [1.704, 5.413, 11.943], [7.721, 10.218, 5.94], [0.664, 5.128, 5.76], [2.115, 6.365, 8.457], [6.062, 6.389, 8.147], [8.254, 2.505, 12.1], [2.249, 4.91, 6.001], [8.604, 1.15, 8.234], [9.87, 1.815, 5.776], [2.305, 2.854, 11.254], [10.379, 8.997, 10.114], [8.78, 6.954, 10.362], [9.361, 3.34, 5.439], [0.924, 1.578, 5.311], [7.606, 2.42, 8.049], [9.434, 7.773, 7.956], [8.337, 8.736, 5.638], [9.97, 7.585, 9.439], [4.711, 6.505, 7.287], [4.334, 1.736, 11.532], [7.852, 10.403, 7.553], [6.619, 1.296, 10.576], [9.651, 4.77, 6.182], [9.295, 4.494, 7.755], [0.667, 6.523, 9.205], [6.132, 10.405, 5.595], [3.072, 6.178, 5.352], [8.981, 5.241, 12.361], [4.128, 8.732, 5.822], [7.008, 7.414, 7.372], [8.808, 6.131, 5.848], [6.715, 4.896, 8.137], [2.352, 7.602, 7.418], [0.572, 9.141, 12.607], [8.712, 0.802, 5.197], [2.786, 7.851, 12.03], [2.51, 1.845, 7.508], [9.033, 1.09, 9.767], [6.692, 6.086, 11.958], [0.052, 3.409, 12.121], [9.009, 1.373, 22.895], [3.474, 6.606, 18.827], [8.836, 10.143, 18.899], [10.275, 5.292, 19.386], [10.04, 6.711, 17.338], [8.979, 3.124, 20.94], [7.65, 1.51, 19.141], [1.459, 0.943, 15.551], [1.324, 8.359, 22.968], [4.845, 8.309, 19.275], [7.714, 4.775, 19.319], [4.671, 4.503, 15.557], [5.133, 4.861, 21.425], [9.012, 8.365, 22.904], [8.976, 10.112, 20.948], [4.577, 2.737, 17.276], [6.253, 3.114, 21.128], [3.763, 1.365, 22.907], [8.982, 6.623, 20.939], [2.546, 9.584, 16.993], [1.009, 6.617, 21.139], [3.378, 3.03, 18.86], [2.025, 6.6, 17.342], [9.891, 3.316, 17.946], [3.764, 8.356, 22.895], [7.723, 6.614, 22.521], [10.247, 10.019, 17.259], [10.389, 4.869, 21.426], [4.83, 4.792, 19.066], [7.113, 3.206, 17.384], [7.717, 3.119, 22.521], [3.73, 6.594, 20.947], [8.634, 6.56, 18.831], [3.595, 10.026, 18.815], [10.389, 8.364, 21.438], [3.723, 10.118, 20.95], [3.724, 3.105, 20.941], [3.762, 4.852, 22.901], [10.39, 1.366, 21.433], [1.322, 1.367, 22.963], [1.32, 4.867, 22.959], [7.72, 10.116, 22.529], [6.126, 8.172, 17.356], [2.499, 9.044, 14.406], [1.001, 3.116, 21.142], [2.474, 10.112, 22.538], [6.574, 8.362, 22.952], [1.002, 10.114, 21.155], [0.54, 1.682, 17.421], [5.774, 4.832, 17.206], [6.568, 4.865, 22.95], [2.887, 0.051, 12.474], [9.01, 4.873, 22.892], [0.761, 5.016, 17.75], [6.113, 1.393, 17.711], [5.124, 10.09, 17.443], [2.354, 1.282, 18.582], [2.472, 6.608, 22.532], [0.904, 8.262, 17.718], [2.303, 8.385, 19.156], [5.132, 1.366, 21.431], [8.66, 6.524, 15.032], [6.57, 1.372, 22.954], [10.254, 1.109, 19.248], [6.664, 8.322, 15.431], [5.14, 8.36, 21.428], [3.326, 3.109, 15.334], [6.248, 10.115, 21.144], [4.872, 1.338, 19.34], [2.473, 3.112, 22.53], [6.255, 6.611, 21.13], [2.316, 4.762, 19.048], [9.292, 9.232, 14.885], [7.665, 0.013, 17.022], [7.16, 6.329, 17.382], [4.698, 6.729, 17.251], [8.319, 3.208, 18.876], [9.56, 1.686, 15.958], [7.619, 8.45, 18.752], [10.117, 8.44, 19.304], [9.064, 0.067, 15.904], [2.755, -0.082, 15.431], [8.11, 7.904, 14.509], [1.879, 3.333, 16.9], [3.987, 1.111, 15.214]]}, "run_times": ["melt and quench of 2 cells with the learned potential PET-MAD, 64 runs (157 atoms): 1,964 to 4,456 s each on 4 vCPUs (AMD EPYC, Intel Xeon).", "r²SCAN relaxation, 128 runs (157 atoms): 90 to 927 s each on 16 vCPUs (AMD EPYC, Intel Xeon).", "HSE06 single point, 4 runs (157 atoms): 409 to 701 s each on 16 vCPUs (AMD EPYC)."]}